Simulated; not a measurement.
{"formula": "NiAlCrO4", "space_group": "P4_122", "property": "refractive index and optical absorption", "method": {"name": "r²SCAN+U by independent particles, moved to HSE06's gap, without excitons, local fields, phonons or spin–orbit coupling", "program": "dft", "known_error": "We have no test on magnets, and in our tests on 54 other crystals with direct gaps over 1.2 eV, it missed the refractive index measured below the gap by 3% on average."}, "notes": ["In a magnet one shift for all transitions is crude, and those within an ion's own shell, which colour many such crystals, are missing. Its magnetic order, with its orbitals, has less symmetry than the given structure, and so adds to any difference between polarisations. Domains, or warmth, would average that part out.", "The onsets share the error of HSE06's gap. In our tests on 44 magnetic insulators of 3d metals, HSE06 missed the measured gap, mostly an edge of absorption, by 0.7 eV on average, and was usually too wide.", "The remaining notes are on the crystal's structure and ground state.", "In our tests on oxides, the gap in r²SCAN with a U missed measured ones by 0.5 eV on average, and was about as often too wide as too narrow.", "r²SCAN+U can choose the wrong magnetic order, or give one to a crystal that really has none."], "caution": "The crystal's structure or ground state is in some doubt; see the notes after the results.", "values": {"refractive_index_at_long_wavelengths": 1.96, "electronic_permittivity": 3.83, "refractive_index_at_589_nm": 1.99, "birefringence_at_long_wavelengths": 0.003, "birefringence_at_589_nm": 0.004, "abbe_number": 38, "onset_of_direct_absorption_at_1_per_μm_eV": 5.08, "onset_above_band_gap_eV": 0.13, "onset_of_direct_absorption_at_10_per_μm_eV": 5.32, "direct_absorption_at_589_nm_per_μm": 0, "efficiency_of_an_ideal_solar_cell_0.5_μm_thick_by_direct_absorption_percent": 0.0}, "structure": {"cell": {"a": 5.78, "c": 8.155}, "sites": [["Ni", "4a", 0, 0.2463, 0], ["Al", "4c", 0.2511, 0.2511, 0.375], ["Cr", "4b", 0.5, 0.2475, 0], ["O", "8d", 0.0047, 0.2588, 0.7469], ["O", "8d", 0.258, 0.4971, 0.9945]], "relaxed_in": "r²SCAN+U (U = 2.4 eV on Ni and 1 eV on Cr)", "starting_structure": "a calculated one from the Open Quantum Materials Database"}, "ground_state": {"method": "r²SCAN+U", "program": "dft", "energy_above_hull_meV_per_atom": 0, "magnetic_order": "antiferromagnetic"}, "notes_on_the_results": {"notes": ["Every transition is moved up by 1.39 eV, which makes the least direct gap 5.02 eV, as in HSE06. The band gap in HSE06 is 4.95 eV, and without phonons nothing is absorbed between the two.", "The transition across r²SCAN+U's least direct gap is weak: its Kane energy 2|p|²/m is 0.04 eV, as a mean over polarisations (0.03 across c and 0.04 along c). Several states lie at each end, and the Kane energy is summed over those at one end. The first transition at that point whose mean Kane energy is 1 eV or more lies 1.63 eV higher.", "The polarisations' onsets lie close together: their spread, from where one reaches 1 per μm to where all do, is 0.08 eV.", "Up to 12 eV, the mean ε₂, smoothed, has peaks of 4.7 at 7.5 eV and 5.6 at 9.0 eV.", "The remaining notes are on the crystal's structure and ground state.", "In rougher runs, whose k-points may differ, another magnetic order has nearly the lowest one's energy, and a gap in r²SCAN+U that is about 0.3 eV narrower."]}, "run_times": {"this_property": ["HSE06 single point with band energies (56 atoms, 8 k-points, bands at 3 k-points, spin-polarised): 2.0 min on 32 vCPUs (AMD EPYC).", "r²SCAN+U single point with independent-particle optics, 2 runs (56 atoms, 96 k-points, spin-polarised): 3.2 min (1 k-point for the optics, 164 empty bands) and 79 min (214 empty bands) on 16 vCPUs (AMD EPYC).", "Together these used 23 vCPU-hours."]}}